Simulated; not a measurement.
{"material": "Hf0.5Zr0.5O2 with La on 6.25% of the cation sites and compensating vacancies on 1.56% of the O sites, as a (001) film at +3% biaxial strain", "series": ["Hf0.5Zr0.5O2 with 2 X on cation sites and 1 anion vacancy, in a cell of 32 formula units, as a (001) film at +3% strain: the element X changes", "Hf0.5Zr0.5O2 with 2 La on cation sites and 1 anion vacancy, in a cell of 32 formula units, as a (001) film: the strain changes", "Fluorite oxides with 2 La on cation sites and 1 anion vacancy, in a cell of 32 formula units, as a (001) film at +3% strain: the host changes"], "method": "Plane-wave PAW DFT in our DFT code, with static nuclei, in a neutral periodic cell of 32 formula units, Hf15Zr15La2O63. Structures were searched with the learned potential PET-MAD, which also proposed the steps, and relaxed on r²SCAN+rVV10's forces at the k-point (¼, ¼, ¼). Values in r²SCAN, PBEsol and LDA are each relaxed again in that functional, on its own lattice, and HSE06's are single points on the r²SCAN+rVV10 structures. Energies, gaps and charges are taken on four k-points that include Γ, after a search for lower electronic states, which also tries spin in the main method, and in the others if the gap is narrow. A gap is between the last filled and the first empty level there, a defect's included. The smooth cutoff is centred at 570 eV, or 510 eV in HSE06. The film is a bulk cell with no surfaces, whose plane is held at this strain from the same composition's stress-free polar phase (positive is tensile). It can stretch and shear out of that plane. The polar phase's long axis is a, its polar and spacer layers alternate along b, and its polar axis is c. Space groups are those of the pure oxides. Each phase was tested for a plateau by relaxing its atoms further, towards 0.001 eV/Å, and then its cell if they moved, and any fall of over 0.5 meV per formula unit was kept. The cations are in one fixed quasi-random arrangement. Coordinations are Hoppe's effective ones, with their weighted bond lengths. PET-MAD tried each compensating vacancy or guest anion on each site in turn, separately in each stress-free phase. The search for the tetragonal phase leans against forms in which Hf and Zr lose their eighth bond, and of two searches for a sevenfold phase, one that keeps it whole is preferred to one that half collapses. Each rival phase is clamped to the same plane, in the lowest of the orientations that fit it best. The polar phase has the film's named orientation, and is listed again in its own lowest one, which is the fair match for its rivals. Lattices are in the first one's axes. The orientations that are tried follow the pure phase's shape and symmetry, so with dopants or vacancies an untried one can lie lower. The other methods keep the main one's orientations, which needn't be their lowest, as the functionals differ in how far they favour a denser one. A phase that wasn't found may last in an orientation that fits less well. Two cells' levels are lined up by the mean electrostatic potential at their O atoms. There is no vibrational, surface or interface energy.", "known_errors": ["The checks against measurements give mean differences, for r²SCAN+rVV10 unless another method is named. Our marks were set beforehand. A value's is in brackets, and changes between compositions or stresses have to be within 50% of their size, with 80% going the right way.", "The polar phase's lattice constants, against measured ones of HfO2 with Ce, Y or Zr and of ZrO2: 0.6% off on 16 values (mark 1%). This met our marks.", "The HSE06 gap, against a film of Hf0.5Zr0.5O2: 6% too high on 1 value (mark 10%). This met our marks.", "The tetragonal phase's energy over the monoclinic's at 0 K, against the heats of that change in hot HfO2 and ZrO2: 28% too high on 2 values (mark 30%); the change is 98% off. This missed our marks.", "Whether the dopants with which one lab found a high remanent polarisation (Y, La, Sr, Ba, Nd, Sm and Er) favour polar over monoclinic HfO2, at 6.25%, more than those with a low one (Al, Ga, In, Mg, Co and Ni): 42 of 42 pairs go the right way. This met our marks. The order within either group wasn't tested.", "Which way HfO2's phases move with more Y, Sr, Ba, Mg or Ce, against experiment: 5 of 6 go the right way. This met our marks. The wrong one is Mg's.", "Other dopants weren't checked, nor the effects of vacancies or strain.", "VASP's r²SCAN+rVV10 differs by 6% on 23 energies (of 36 meV per formula unit on average).", "In undoped crystals, on 33 energies (of 47 meV per formula unit on average), the differences from the RPA are 6% for r²SCAN+rVV10, 33% for r²SCAN, 13% for PBEsol, 35% for LDA and 50% for HSE06.", "A doped cell's stress-free phases are searched twice, the second time harder. So a lower form may remain.", "Another quasi-random arrangement of the dopants changed 84 energies between phases by 24% on average, and 28 meV per formula unit at most."], "doubts": ["Some of these results are doubtful; see the notes after them."], "energy_over_the_polar_phase_meV_per_formula_unit": {"monoclinic (P2₁/c)": {"r²SCAN+rVV10": -67.9, "PBEsol": -84.5, "LDA": -76.8, "HSE06": -90.1, "methods_agree_on_the_sign": "yes among these, but the polar phase isn't kept in r²SCAN"}, "antipolar orthorhombic (Pbca)": {"r²SCAN+rVV10": -22.8, "PBEsol": -19.5, "LDA": -27.7, "HSE06": -5.7, "methods_agree_on_the_sign": "yes among these, but the polar phase isn't kept in r²SCAN"}, "best-oriented polar": {"r²SCAN+rVV10": -25.0, "PBEsol": -23.0, "LDA": -23.8, "HSE06": -23.0, "methods_agree_on_the_sign": "yes among these, but the polar phase isn't kept in r²SCAN"}}, "lowest_of_these": {"r²SCAN+rVV10": "monoclinic", "PBEsol": "monoclinic", "LDA": "monoclinic", "HSE06": "monoclinic"}, "changes": {"from": "Hf0.5Zr0.5O2 with La on 6.25% of the cation sites and compensating vacancies on 1.56% of the O sites, as a (001) film at 0% biaxial strain", "the monoclinic (P2₁/c) phase's energy over that of the polar phase in the film's named orientation, in meV per formula unit": {"r²SCAN+rVV10": -59.6, "PBEsol": -61.1, "LDA": -64.2, "HSE06": -63.0, "methods_agree_on_the_sign": "yes among these, but the polar phase isn't kept in r²SCAN"}, "the antipolar orthorhombic (Pbca) phase's energy over that of the polar phase in the film's named orientation, in meV per formula unit": {"r²SCAN+rVV10": -14.2, "PBEsol": -13.3, "LDA": -19.3, "HSE06": -2.7, "methods_agree_on_the_sign": "yes among these, but the polar phase isn't kept in r²SCAN"}, "the best-oriented polar phase's energy over that of the polar phase in the film's named orientation, in meV per formula unit": {"r²SCAN+rVV10": -25.0, "PBEsol": -23.0, "LDA": -23.8, "HSE06": -23.0, "methods_agree_on_the_sign": "yes among these, but the polar phase isn't kept in r²SCAN"}, "the polar phase's gap, in eV": {"r²SCAN+rVV10": -0.09, "PBEsol": -0.04, "LDA": -0.09, "HSE06": -0.08, "methods_agree_on_the_sign": "yes among these, but the polar phase isn't kept in r²SCAN"}, "the polar phase's last filled and first empty levels, in eV": {"HSE06": [-0.05, -0.14]}}, "phases": {"polar orthorhombic (Pca2₁)": {"search": "PET-MAD relaxed 17 starts, of which 17 kept this phase, and r²SCAN+rVV10 refined 1.", "r²SCAN+rVV10": {"a_b_c_A": [5.44, 5.218, 5.028], "angles_deg": [89.7, 90.2, 90.0], "volume_per_cation_site_A3": 35.68, "by_element": {"La": {"coordination": 6.5, "bond_A": 2.419, "bader_charge_e": 2.15}, "Hf": {"coordination": 6.3, "bond_A": 2.14, "bader_charge_e": 2.73}, "Zr": {"coordination": 6.2, "bond_A": 2.146, "bader_charge_e": 2.68}, "O": {"coordination": 3.1, "bond_A": 2.15, "bader_charge_e": -1.36}}, "mean_anion_shifts_from_fluorite_A": {"tetragonal_along_a": 0.396, "polar_along_c": 0.228, "antipolar_along_c": 0.254}, "mean_stress_in_the_plane_GPa": 10.0, "rms_shift_from_the_pure_phase_A": 0.16}, "PBEsol": {"a_b_c_A": [5.429, 5.212, 5.018], "angles_deg": [89.6, 90.2, 90.0]}, "LDA": {"a_b_c_A": [5.382, 5.173, 4.963], "angles_deg": [89.7, 90.1, 90.0]}, "gap_eV": {"r²SCAN+rVV10": 3.85, "PBEsol": 3.43, "LDA": 3.36, "HSE06": 4.92}, "lowest_sites_found": [{"what": "anion vacancy", "bonded_sites": ["Hf", "La", "Zr"], "nearest_dopant_A": 2.1}]}, "monoclinic (P2₁/c)": {"search": "PET-MAD relaxed 18 starts, of which 18 kept this phase, and r²SCAN+rVV10 refined 2.", "r²SCAN+rVV10": {"a_b_c_A": [5.44, 5.218, 5.122], "angles_deg": [90.0, 99.1, 90.0], "volume_per_cation_site_A3": 35.89, "by_element": {"La": {"coordination": 6.1, "bond_A": 2.361, "bader_charge_e": 2.14}, "Hf": {"coordination": 6.5, "bond_A": 2.131, "bader_charge_e": 2.72}, "Zr": {"coordination": 6.5, "bond_A": 2.143, "bader_charge_e": 2.68}, "O": {"coordination": 3.3, "bond_A": 2.145, "bader_charge_e": -1.35}}, "mean_stress_in_the_plane_GPa": 3.3}, "r²SCAN": {"a_b_c_A": [5.457, 5.23, 5.137], "angles_deg": [90.0, 99.1, 90.0]}, "PBEsol": {"a_b_c_A": [5.429, 5.212, 5.121], "angles_deg": [90.0, 99.5, 90.0]}, "LDA": {"a_b_c_A": [5.382, 5.173, 5.077], "angles_deg": [90.0, 99.5, 90.0]}, "gap_eV": {"r²SCAN+rVV10": 3.98, "r²SCAN": 4.04, "PBEsol": 3.51, "LDA": 3.45, "HSE06": 5.03}, "last_filled_and_first_empty_levels'_shifts_from_the_polar_phase_eV": {"HSE06": [0.04, 0.15]}, "lowest_sites_found": [{"what": "anion vacancy", "bonded_sites": ["Hf", "La", "Zr"], "nearest_dopant_A": 2.1}]}, "antipolar orthorhombic (Pbca)": {"search": "PET-MAD relaxed 17 starts, of which 17 kept this phase, and r²SCAN+rVV10 refined 1.", "r²SCAN+rVV10": {"a_b_c_A": [5.44, 5.218, 4.923], "angles_deg": [90.4, 90.2, 90.0], "volume_per_cation_site_A3": 34.93, "by_element": {"La": {"coordination": 6.4, "bond_A": 2.41, "bader_charge_e": 2.15}, "Hf": {"coordination": 6.7, "bond_A": 2.153, "bader_charge_e": 2.73}, "Zr": {"coordination": 6.6, "bond_A": 2.164, "bader_charge_e": 2.68}, "O": {"coordination": 3.3, "bond_A": 2.162, "bader_charge_e": -1.36}}, "mean_stress_in_the_plane_GPa": 9.9}, "r²SCAN": {"a_b_c_A": [5.457, 5.23, 4.943], "angles_deg": [90.3, 90.2, 90.0]}, "PBEsol": {"a_b_c_A": [5.429, 5.212, 4.917], "angles_deg": [90.3, 90.2, 90.0]}, "LDA": {"a_b_c_A": [5.382, 5.173, 4.873], "angles_deg": [90.3, 90.2, 90.0]}, "gap_eV": {"r²SCAN+rVV10": 4.18, "r²SCAN": 4.23, "PBEsol": 3.68, "LDA": 3.59, "HSE06": 5.26}, "last_filled_and_first_empty_levels'_shifts_from_the_polar_phase_eV": {"HSE06": [0.02, 0.36]}, "lowest_sites_found": [{"what": "anion vacancy", "bonded_sites": ["Hf", "La", "Zr"], "nearest_dopant_A": 2.0}]}, "tetragonal (P4₂/nmc)": {"search": "PET-MAD relaxed 1 start, of which 0 kept this phase, and r²SCAN+rVV10 refined 1.", "not_found": "In r²SCAN+rVV10 it distorted past our own limits for counting it as that phase. It ended 0.50 Å rms from the pure tetragonal phase, with 1 atom over 0.7 Å from its sites, and 17% of the way to the antipolar phase. That end lies at -42.9 meV per formula unit from the polar phase."}, "best-oriented polar": {"search": "PET-MAD relaxed 18 starts, of which 18 kept this phase, and r²SCAN+rVV10 refined 1.", "r²SCAN+rVV10": {"a_b_c_A": [5.44, 5.218, 4.982], "angles_deg": [89.6, 90.1, 90.0], "volume_per_cation_site_A3": 35.35, "by_element": {"La": {"coordination": 6.5, "bond_A": 2.411, "bader_charge_e": 2.15}, "Hf": {"coordination": 6.4, "bond_A": 2.138, "bader_charge_e": 2.73}, "Zr": {"coordination": 6.2, "bond_A": 2.145, "bader_charge_e": 2.68}, "O": {"coordination": 3.2, "bond_A": 2.148, "bader_charge_e": -1.36}}, "mean_stress_in_the_plane_GPa": 7.7}, "r²SCAN": {"a_b_c_A": [5.457, 5.23, 5.009], "angles_deg": [89.5, 90.1, 90.0]}, "PBEsol": {"a_b_c_A": [5.429, 5.212, 4.974], "angles_deg": [89.6, 90.1, 90.0]}, "LDA": {"a_b_c_A": [5.382, 5.173, 4.924], "angles_deg": [89.6, 90.1, 90.0]}, "gap_eV": {"r²SCAN+rVV10": 3.98, "r²SCAN": 4.04, "PBEsol": 3.53, "LDA": 3.49, "HSE06": 5.05}, "last_filled_and_first_empty_levels'_shifts_from_the_polar_phase_eV": {"HSE06": [-0.03, 0.11]}}, "non-polar orthorhombic (Pbcn)": {"not_found": "It wasn't found without stress, so it wasn't tried as a film."}}, "r²SCAN+rVV10_structure_of_the_polar_phase": {"cell_A": [[10.879, 0.0, 0.0], [0.0, 10.436, 0.0], [-0.036, 0.061, 10.055]], "fractional_positions": {"La": "0.0049 0.0015 0.0009; 0.2445 0.4974 0.2472", "Hf": "0.0144 0.0080 0.5013; 0.9762 0.2495 0.7544; 0.0182 0.5052 0.5039; 0.9882 0.7407 0.2516; 0.2671 0.2405 0.5042; 0.2675 0.7435 0.5011; 0.5000 0.2369 0.2573; 0.4859 0.2464 0.7517; 0.5141 0.5097 0.9947; 0.5137 0.5115 0.4948; 0.4874 0.7498 0.2504; 0.7331 0.0059 0.7522; 0.7590 0.2476 0.0019; 0.7643 0.2436 0.5028; 0.7660 0.7389 0.9961", "Zr": "0.9779 0.2491 0.2571; 0.0088 0.5101 0.9990; 0.9852 0.7388 0.7455; 0.2319 0.0075 0.2574; 0.2367 0.0009 0.7415; 0.2582 0.2309 0.9764; 0.2363 0.5062 0.7546; 0.2681 0.7467 0.0014; 0.5137 0.0090 0.0011; 0.5182 0.0056 0.5023; 0.4862 0.7433 0.7492; 0.7404 0.0078 0.2486; 0.7351 0.5136 0.2533; 0.7314 0.5067 0.7469; 0.7676 0.7471 0.4992", "O": "0.1547 0.1516 0.1273; 0.1023 0.1369 0.3710; 0.1483 0.1294 0.6134; 0.1184 0.1542 0.8593; 0.0534 0.4055 0.1738; 0.1675 0.3925 0.4396; 0.0645 0.4077 0.6840; 0.1862 0.4110 0.9435; 0.1323 0.6559 0.1177; 0.1080 0.6401 0.3782; 0.1471 0.6352 0.6218; 0.1060 0.6308 0.8670; 0.0777 0.9037 0.1981; 0.1863 0.9093 0.4358; 0.0670 0.9039 0.6756; 0.1903 0.8992 0.9125; 0.3968 0.1459 0.1158; 0.3626 0.1183 0.3693; 0.3995 0.1176 0.6197; 0.3616 0.1032 0.8666; 0.4155 0.3583 0.4029; 0.3148 0.3399 0.6767; 0.4232 0.3505 0.9185; 0.4010 0.6258 0.1174; 0.3696 0.6259 0.3780; 0.3924 0.6081 0.6249; 0.3596 0.6134 0.8737; 0.3268 0.8582 0.1687; 0.4323 0.8527 0.4211; 0.3242 0.8434 0.6690; 0.4376 0.8467 0.9207; 0.6405 0.1426 0.1285; 0.6142 0.1407 0.3806; 0.6467 0.1394 0.6283; 0.6033 0.1413 0.8773; 0.5410 0.4053 0.1676; 0.6703 0.4015 0.4195; 0.5635 0.4032 0.6658; 0.6711 0.4042 0.9201; 0.6433 0.6367 0.1216; 0.6095 0.6421 0.3714; 0.6402 0.6376 0.6195; 0.6105 0.6417 0.8717; 0.5718 0.9108 0.1756; 0.6825 0.9054 0.4216; 0.5709 0.9060 0.6742; 0.6834 0.9086 0.9261; 0.8782 0.1282 0.1339; 0.8562 0.1113 0.3814; 0.8973 0.1152 0.6252; 0.8455 0.1232 0.8684; 0.8040 0.3545 0.1717; 0.9208 0.3507 0.4265; 0.8153 0.3468 0.6731; 0.9268 0.3433 0.9275; 0.8889 0.6163 0.1227; 0.8590 0.6139 0.3719; 0.8918 0.6107 0.6210; 0.8534 0.5972 0.8736; 0.8268 0.8529 0.1639; 0.9322 0.8458 0.4242; 0.8172 0.8481 0.6710; 0.9233 0.8198 0.9140"}}, "notes_on_the_results": {"doubts": ["In r²SCAN, the polar phase relaxed to a structure nearer to the monoclinic phase. It ended 0.14 Å rms from the pure monoclinic phase, with 0 atoms over 0.7 Å from its sites, and 16% of the way to the tetragonal phase."]}, "run_times": ["one phase's search with PET-MAD, and its r²SCAN+rVV10 relaxations in our DFT code, 10 runs (95 atoms): 592 to 3,458 s each on 4 vCPUs (AMD EPYC).", "tighter r²SCAN+rVV10 relaxations of the phases in our DFT code, 5 runs (95 atoms): 69 to 269 s each on 8 vCPUs (AMD EPYC, Intel Xeon).", "one phase's r²SCAN+rVV10 relaxations in our DFT code as a clamped film, with starts and steps from PET-MAD, 5 runs (95 atoms): 132 to 357 s each on 8 vCPUs (AMD EPYC, Intel Xeon).", "r²SCAN+rVV10 single points in our DFT code, with a search for lower electronic states and Bader charges (95 atoms): 5,483 s on 8 vCPUs (Intel Xeon).", "the phases, bands and saddle relaxed again in r²SCAN, in our DFT code, with steps from PET-MAD (95 atoms): 1,231 s on 8 vCPUs (Intel Xeon).", "tighter r²SCAN relaxations of the phases in our DFT code (95 atoms): 292 s on 8 vCPUs (Intel Xeon).", "r²SCAN single points in our DFT code, with a search for lower electronic states (95 atoms): 312 s on 8 vCPUs (AMD EPYC).", "the phases, bands and saddle relaxed again in PBEsol, in our DFT code, with steps from PET-MAD (95 atoms): 1,950 s on 8 vCPUs (Intel Xeon).", "tighter PBEsol relaxations of the phases in our DFT code (95 atoms): 320 s on 8 vCPUs (AMD EPYC).", "PBEsol single points in our DFT code, with a search for lower electronic states (95 atoms): 177 s on 8 vCPUs (Intel Xeon).", "the phases, bands and saddle relaxed again in LDA, in our DFT code, with steps from PET-MAD (95 atoms): 2,004 s on 8 vCPUs (Intel Xeon).", "tighter LDA relaxations of the phases in our DFT code (95 atoms): 167 s on 8 vCPUs (Intel Xeon).", "LDA single points in our DFT code, with a search for lower electronic states (95 atoms): 237 s on 8 vCPUs (Intel Xeon).", "HSE06 single points in our DFT code, with a search for lower electronic states (95 atoms): 2,192 s on 16 vCPUs (Intel Xeon)."]}